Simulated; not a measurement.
{"formula": "Li3Ni2CoO6", "space_group": "C2/m", "property": "relaxed structure and formation energy", "method": {"name": "r²SCAN+U (U = 2.4 eV on Ni and 2.3 eV on Co)", "program": "dft", "known_error": "On oxides and halides with a U in our tests, it missed measured formation enthalpies by 0.03 eV per atom and volumes by 1% on average. Its competing phases and elements may have used any of our builds. Put on one zero, their energies agreed within 0.13 meV per atom in nine of ten, but about one magnetic run in fifty ended in another state."}, "notes": ["A learned potential took the relaxation's first steps, and DFT finished it. No distortion of lower symmetry was looked for, except any that an order of spins or orbitals brings, so the crystal may be unstable against one.", "The hull is built from a list of measured and predicted phases of these elements, in the same method. Most of those were relaxed by a learned potential and then loosely by DFT, which in a few left the potential's cell as it was.", "The energies of the metals with a U, and of O₂, F₂ and Cl₂, each have a shift that is fitted to measured formation enthalpies.", "A label such as Li1 counts that element's sites, in the structure's order.", "The formation energy is relative to bcc Li, Ni's fitted energy, Co's fitted energy and O₂'s fitted energy.", "The relaxed crystal is itself among the listed phases, one from the Materials Project.", "Its gap is called direct or indirect in the zone of the magnetic cell, which is twice as large as the crystal's primitive cell and folds its bands.", "In our tests on oxides, the gap in r²SCAN with a U missed measured ones by 0.5 eV on average, and was about as often too wide as too narrow.", "r²SCAN+U can choose the wrong magnetic order, or give one to a crystal that really has none."], "caution": "Some of these results are doubtful; see the notes after them.", "values": {"formation_energy_eV_per_atom": -1.56, "energy_above_hull_meV_per_atom": 14, "band_gap_eV": 0.39, "gap_is_direct": false, "least_direct_gap_eV": 0.55, "density_g_per_cm3": 4.9, "volume_Å3_per_atom": 8.27, "magnetic_order": "antiferromagnetic", "kind_of_order_is_decided_in_this_method": true, "net_moment_μB_per_formula_unit": 0.0, "dimensions_of_bonding": 3, "is_polar": false, "nearest_neighbours_Å": {"Ni–O": 1.9, "Co–O": 1.91, "Li–O": 1.99}, "neighbours": {"Li1 and Li2": "6 O at 1.99 to 2.36 Å [LiO₆ octahedron, uneven bonds, angles 83 to 97°]", "Ni": "6 O at 1.90 to 2.11 Å [NiO₆ octahedron, uneven bonds, angles 84 to 95°]", "Co": "6 O (4 at 1.91 and 2 at 1.94 Å) [CoO₆ octahedron, angles 86 to 94°]", "O1": "2 Ni at 1.91 Å, 1 Co at 1.94 Å and 3 Li (2 at 2.11 and 1 at 2.36 Å)", "O2": "3 Ni (2 at 1.90 and 1 at 2.11 Å) and 3 Li (2 at 2.05 and 1 at 2.13 Å)", "O3": "2 Co at 1.91 Å, 3 Li (1 at 1.99 and 2 at 2.07 Å) and 1 Ni at 2.07 Å"}, "shortest_distances_of_other_pairs_Å": {"Li–Li": 2.79, "Ni–Ni": 2.79, "Co–Co": 2.79, "Li–Ni": 2.79, "Li–Co": 2.83, "Ni–Co": 2.86}, "lowest_mixture_of_other_formulas": [{"formula": "Li2NiO3", "space_group": "C2/m", "share_of_atoms": 0.5, "formation_energy_eV_per_atom": -1.604, "structure_is_from": "the Materials Project"}, {"formula": "LiCoO2", "space_group": "R-3m", "share_of_atoms": 0.333, "formation_energy_eV_per_atom": -1.699, "structure_is_from": "the Materials Project"}, {"formula": "NiO", "space_group": "Fm-3m", "share_of_atoms": 0.167, "formation_energy_eV_per_atom": -1.234, "structure_is_from": "the Materials Project"}], "energy_above_that_mixture_meV_per_atom": 14}, "structure": {"cell": {"a": 12.913, "b": 2.787, "c": 5.667, "beta": 103.15}, "sites": [["Li", "2a", 0, 0, 0], ["Li", "4i", 0.3411, 0, 0.6745], ["Ni", "4i", 0.3368, 0, 0.1644], ["Co", "2c", 0, 0, 0.5], ["O", "4i", 0.1536, 0, 0.6019], ["O", "4i", 0.1693, 0, 0.066], ["O", "4i", 0.4986, 0, 0.7296]], "relaxed_in": "r²SCAN+U (U = 2.4 eV on Ni and 2.3 eV on Co)", "before_relaxation": {"source": "a calculated one from the Materials Project", "space_group": "C2/m", "cell": {"a": 12.921, "b": 2.845, "c": 5.767, "beta": 103.13}, "sites": [["Li", "2a", 0, 0, 0], ["Li", "4i", 0.3362, 0, 0.6736], ["Ni", "4i", 0.3359, 0, 0.1664], ["Co", "2c", 0, 0, 0.5], ["O", "4i", 0.1537, 0, 0.5966], ["O", "4i", 0.1686, 0, 0.0655], ["O", "4i", 0.4989, 0, 0.7243]]}}, "notes_on_the_results": {"notes": ["Through its 6 O, Li1 shares edges with 6 Li, 4 Ni and 2 Co, and corners with 2 Ni and 4 Co. Through its 6 O, Li2 shares edges with 6 Li, 4 Ni and 2 Co, and corners with 5 Ni and 1 Co. Through its 6 O, Ni shares edges with 6 Li, 4 Ni and 2 Co, and corners with 6 Li. Through its 6 O, Co shares edges with 6 Li, 4 Ni and 2 Co, and corners with 6 Li.", "Another structure of this formula, one from the Materials Project in space group P-3m1, lies 14 meV per atom above the crystal.", "Occupations of the d shells' natural orbitals, out of 1 for each spin, with U = 2.3 eV on Co and 2.4 eV on Ni: Ni, majority 1.00 × 3, 0.99, 0.60 and minority 1.00 × 3, 0.34, 0.25; Co, majority 0.99 × 3, 0.35, 0.33 and minority 0.99, 0.98 × 2, 0.34, 0.32.", "The electrons with a U may settle in several states, and this is the lowest that a search found in this cell."]}, "run_times": {"relaxation_and_ground_state": ["r²SCAN+U single point, 14 runs: from 14 s (12 atoms, 192 k-points, light settings) to 58 s (12 atoms, 96 k-points, spin-polarised) on 4 vCPUs (Intel Xeon), summing to 7.2 min.", "r²SCAN+U single point, 20 runs (spin-polarised): from 10 s (24 atoms, 96 k-points, light settings) to 36 s (24 atoms, 144 k-points, light settings) on 16 vCPUs, summing to 7.8 min.", "r²SCAN+U search for the lowest filling of the orbitals, 3 runs (spin-polarised, light settings): from 33 s (24 atoms, 18 k-points) to 6.3 min (12 atoms, 30 k-points) on 4 vCPUs (Intel Xeon), summing to 11 min.", "r²SCAN+U single point, 2 runs (12 atoms, 96 k-points, spin-polarised): 51 to 78 s each on 4 vCPUs (Intel Xeon).", "r²SCAN+U relaxation, 2 runs (spin-polarised): 35 s (12 atoms, 392 k-points, 7 steps) and 44 s (24 atoms, 240 k-points, 6 steps) on 16 vCPUs (Intel Xeon).", "r²SCAN+U single point with band energies, 2 runs (24 atoms, 240 k-points, spin-polarised): 40 s (bands at 44 k-points) and 75 s (bands at 212 k-points) on 16 vCPUs (Intel Xeon).", "Together these used 4.3 vCPU-hours."]}}